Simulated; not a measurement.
{"formula": "CuNiPtO4", "space_group": "Imma", "property": "electric field gradients and quadrupole couplings", "method": {"name": "r²SCAN+U (U = 3 eV on Cu and 2.4 eV on Ni)", "program": "our DFT code", "known_error": "In our tests on 74 crystals, none a known magnet or with a U, 83 quadrupole couplings lay typically 10% from the measured ones, but small ones can be far off, and in four salts with nearly degenerate d orbitals Fe's Mössbauer splittings were mostly 1.6 to 3 times too large."}, "notes": ["The gradients are for atoms at rest. Vzz is the tensor's principal value of largest size. A coupling is the size of eQVzz/h, for the isotope's tabulated quadrupole moment Q (Stone, IAEA, INDC(NDS)-0833, 2021). A site's number counts its element's sites in the structure's order.", "Spin–orbit coupling is left out, which can move the gradients at and beside Pt. In our tests it moved some heavy elements' by next to nothing, and Bi's in Bi₂Se₃ by over half.", "The gradient at Ni is less sure than the known error says. In our repeats of gradients over 0.3 × 10²¹ V/m² that passed our other checks, our DFT code's and VASP's sizes differed by over a quarter at 17 of 48 sites of Ni and 12 of 44 of Ir, against 4% of all others.", "The gradients are those of the magnetic state, whose order, uneven filling of the orbitals or slight distortion can give a site a gradient or an asymmetry that the structure's symmetry forbids. Where it makes a site's atoms differ, the largest is given. An NQR line leaves out the hyperfine field of that order, which would split it.", "The remaining notes are on the crystal's structure and ground state.", "In our tests on ten oxides and oxychlorides of divalent Cu, the gap in r²SCAN with a U missed measured ones by 0.4 eV on average, and was from 1.0 too narrow to 0.4 too wide.", "r²SCAN+U can choose the wrong magnetic order, or give one to a crystal that really has none.", "Where Cu is beyond divalent, the gap and the moments can be false: r²SCAN with a U gave both to LaCuO₃, whose films are paramagnetic metals (Wang et al., arXiv:2504.07369, 2025)."], "caution": "The crystal's structure or ground state is in some doubt; see the notes after the results.", "structure": {"cell": {"a": 5.859, "b": 5.987, "c": 8.759}, "sites": [["Cu", "4e", 0, 0.25, 0.6479], ["Ni", "4c", 0.25, 0.25, 0.25], ["Pt", "4a", 0, 0, 0], ["O", "8h", 0, 0.0129, 0.2294], ["O", "8i", 0.2318, 0.25, 0.013]], "relaxed_in": "r²SCAN+U (U = 3 eV on Cu and 2.4 eV on Ni)", "starting_structure": "a calculated one from the Alexandria database"}, "values": {"sites": {"Cu": {"Vzz_1e21_V_per_m2": -20.5, "asymmetry": 0.02, "Vzz_axis": "along a", "isotope": "63Cu", "quadrupole_coupling_size_MHz": 109, "highest_NQR_line_MHz": 54.5}, "Ni": {"Vzz_1e21_V_per_m2": 1.64, "asymmetry": 0.02, "isotope": "61Ni", "quadrupole_coupling_size_MHz": 6.42, "highest_NQR_line_MHz": 3.21}, "Pt": {"Vzz_1e21_V_per_m2": null}, "O1": {"Vzz_1e21_V_per_m2": -9.23, "asymmetry": 0.61, "isotope": "17O", "quadrupole_coupling_size_MHz": 5.72, "highest_NQR_line_MHz": 1.61}, "O2": {"Vzz_1e21_V_per_m2": -9.47, "asymmetry": 0.33, "isotope": "17O", "quadrupole_coupling_size_MHz": 5.86, "highest_NQR_line_MHz": 1.72}}}, "ground_state": {"method": "r²SCAN+U", "program": "our DFT code", "energy_above_hull_meV_per_atom": 24, "magnetic_order": "antiferromagnetic", "kind_of_order_is_decided_in_this_method": false}, "notes_on_the_results": {"notes": ["In 10²¹ V/m², Vzz comes out as −11.0 (asymmetry 0.02) at Pt. That isn't given as a value, since it's what is left of large parts that cancel, on which our codes have disagreed.", "By Löwdin's projections, Cu's d orbitals hold 9.34 electrons, and dxy + dx²−y² − (dxz + dyz)/2 − dz² is −0.60, with z along the axis of Vzz. These counts move charge from anions to cations, so they compare only between sites with like neighbours, and to about 0.03 electron. A positive imbalance makes Vzz more positive, but uneven p orbitals, which aren't counted, often outweigh it.", "The remaining notes are on the crystal's structure and ground state.", "The magnetic order is undecided, since the lowest states are too close to rank with confidence.", "The electrons with a U may settle in several states, and this is the lowest that a search found in this cell.", "The ground state's band edges weren't searched for again with spin–orbit coupling, so its gap with that may be too wide."]}, "run_times": {"this_property": ["Our DFT code, r²SCAN+U single point with electric field gradients, 2 runs (28 atoms, spin-polarised): 66 s (200 k-points) and 94 s (336 k-points) on 16 vCPUs (AMD EPYC).", "Our DFT code, r²SCAN+U single point (28 atoms, 288 k-points, spin-polarised): 1.8 min on 16 vCPUs (AMD EPYC).", "Together these used 72 vCPU-minutes."]}}